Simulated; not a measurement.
{"formula": "Co2C", "space_group": "Pnnm", "property": "Raman spectrum", "method": {"name": "harmonic modes at Γ, from force constants by displacements in r²SCAN", "program": "The DFT code, with our own scripts for the modes and their symmetries", "known_error": "In our tests on 8 metals, half of 23 measured Raman lines were met within 2.1%, but three were 13 to 15% off."}, "notes": ["The lines' areas aren't calculated.", "Scattering by magnons is left out.", "The k-points can move a metal's low modes far: in our tests a denser mesh raised one by half in one metal, and made a large imaginary one real in another.", "The remaining notes are on the crystal's structure and ground state.", "r²SCAN puts the magnetic metals Cr, Fe and Co too low in energy beside many of their compounds, so one that has been made can seem unstable, most of all where that element is among its competing phases.", "r²SCAN can give a metal moments that are too large, or that the real one lacks, and can choose the wrong order."], "caution": "Some of these results are doubtful; see the notes after them.", "values": {"lines_allowed_by_symmetry": 6, "strongest_line_cm-1": null, "strongest_line_percent_of_area": null, "strongest_line_efficiency_1e-9_per_cm_per_sr": null, "total_efficiency_1e-9_per_cm_per_sr": null, "lines": [{"frequency_cm-1": 138, "symmetry": "Ag", "kinetic_energy_and_motion": "Co 100%"}, {"frequency_cm-1": 226, "symmetry": "B3g", "kinetic_energy_and_motion": "Co 100%"}, {"frequency_cm-1": 227, "symmetry": "B1g", "kinetic_energy_and_motion": "Co 100%"}, {"frequency_cm-1": 248, "symmetry": "B2g", "kinetic_energy_and_motion": "Co 100%"}, {"frequency_cm-1": 301, "symmetry": "Ag", "kinetic_energy_and_motion": "Co 100%"}, {"frequency_cm-1": 396, "symmetry": "B1g", "kinetic_energy_and_motion": "Co 100%"}], "optical_modes_by_where_symmetry_allows_them": {"Raman": "2Ag + 2B1g + B2g + B3g", "infrared": "B1u + 3B2u + 3B3u", "neither Raman nor infrared": "2Au"}}, "structure": {"cell": {"a": 4.293, "b": 4.41, "c": 2.855}, "sites": [["Co", "4g", 0.2591, 0.3469, 0], ["C", "2a", 0, 0, 0]], "relaxed_in": "r²SCAN", "starting_structure": "a measured one from the Crystallography Open Database"}, "ground_state": {"method": "r²SCAN", "program": "dft", "energy_above_hull_meV_per_atom": 251, "magnetic_order": "antiferromagnetic"}, "notes_on_the_results": {"notes": ["In r²SCAN the crystal has no gap, so any laser would be in resonance.", "A separate calculation of its harmonic spectrum, by frozen waves, found no imaginary mode at its own wavevectors."]}, "run_times": {"this_property": ["r²SCAN finite-difference Γ-point phonons with their ground state (6 atoms, 1,536 k-points, spin-polarised): 11 min on 16 vCPUs (AMD EPYC)."]}}